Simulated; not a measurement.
{"formula": "MgHg2CdS4", "space_group": "I-42m", "property": "band gap's change with temperature", "method": {"name": "the non-adiabatic theory of Allen, Heine and Cardona, with r²SCAN's electrons and harmonic phonons from displaced atoms in a supercell, and a learned potential's thermal expansion", "program": "VASP 6.6.1, with our DFT code for the Born charges, the electronic permittivity and the expansion's effect on the gap; UPET 0.3.1 for the learned potentials; phonopy 4.13.0 to test the phonons; and our own scripts for the force constants, the longest polar waves, Fröhlich's estimate and the expansion", "known_error": "In our tests on tetrahedral group IV, III–V and II–VI semiconductors, 12 slopes near 300 K were typically 12% off measurement, mostly too gentle, and 15 zero-point shifts 40% off (most against the values in Miglio et al., arXiv:2011.12765), mostly too large in size, but other crystals may err far more: in LiH the method missed nearly all of the gap's measured fall from 0 to 300 K."}, "notes": ["Each shift, and each change of the cell, is from the static crystal, whose atoms are at rest. A band edge's shift is positive upward in energy. The edges' wave vectors are the ground state's, and a real or warm crystal may order its valleys otherwise. Excitons, spin–orbit coupling and the phonons' anharmonicity are left out.", "The thermal expansion is by the quasi-harmonic approximation to first order, in the learned potential PET-OMAD, on a structure that the potential relaxed and DFT didn't. Its strains are put on the cell that is given, and DFT gives their effect on the gap.", "Such potentials' expansions are typically 10 to 20% off measurement, and sometimes far more, and they often err on which axis expands more.", "The phonons were calculated in one supercell, of 64 atoms and with one wave vector for its electrons, and interpolated to a mesh of 16×16×16, with a correction for longer polar waves.", "A broadening of the levels by 20 meV leaves the polar phonons' part of the slope unsure by about 20%, and usually too steep.", "The interpolation has the atoms' dipoles but not their quadrupoles, which overstates the piezoelectric coupling to sound, and can steepen the gap's fall by a few hundredths of a meV/K.", "With Hg, spin–orbit coupling can change an edge and its shift.", "The vibrations are calculated without rVV10, in the cell that was relaxed with it.", "The real gap of some compounds of Hg widens with warming. If this is such a crystal, even the slope's sign may be wrong. After our tests, and with our DFT code, this method gave PbTe +0.03 meV/K in all and −0.08 at a fixed lattice, against a measured +0.3 to +0.5 (quoted in arXiv:1809.02643).", "Fröhlich's binding, αħω, is what the field of the polar phonons alone would give a carrier at its band edge, and is only for comparison. Its mass is the square of the mean of √m over directions and over the edge's bands, a polar phonon's energy from the edge.", "The gap at 300 K is the ground state's gap without spin–orbit coupling plus the shift, so it has that gap's error.", "The remaining notes are on the crystal's structure and ground state.", "Without spin–orbit coupling, a narrow gap in r²SCAN+rVV10 of a compound of Sb, Te, Hg or Tl can be too wide as well as too narrow."], "caution": "Some of these results are doubtful; see the notes after them.", "structure": {"cell": {"a": 5.839, "c": 11.551}, "sites": [["Mg", "2a", 0, 0, 0], ["Hg", "4d", 0, 0.5, 0.25], ["Cd", "2b", 0, 0, 0.5], ["S", "8i", 0.2431, 0.2431, 0.12]], "relaxed_in": "r²SCAN+rVV10", "starting_structure": "a calculated one from the Alexandria database"}, "values": {"slope_at_300_K_meV_per_K": -0.22, "zero_point_shift_meV": -98, "shift_at_300_K_meV": -129, "change_from_0_to_300_K_meV": -31, "band_gap_at_300_K_in_r²SCAN+rVV10_eV": 0.99, "by_vibrations_at_a_fixed_lattice": {"slope_at_300_K_meV_per_K": -0.19, "zero_point_shift_meV": -86, "shift_at_300_K_meV": -113}, "by_thermal_expansion": {"slope_at_300_K_meV_per_K": -0.03, "zero_point_shift_meV": -12, "shift_at_300_K_meV": -16}, "valence_edge_at_a_fixed_lattice": {"at": "Γ", "slope_at_300_K_meV_per_K": 0.13, "zero_point_shift_meV": 52, "shift_at_300_K_meV": 74}, "conduction_edge_at_a_fixed_lattice": {"at": "Γ", "slope_at_300_K_meV_per_K": -0.05, "zero_point_shift_meV": -34, "shift_at_300_K_meV": -39}, "frohlich_coupling": {"hole": 1.8, "electron": 0.83}, "frohlich_binding_meV": {"hole": 43, "electron": 20}, "frohlich_mass_m_e": {"hole": 0.66, "electron": 0.14}, "mean_electronic_permittivity": 6.2, "mean_static_permittivity": 13.5, "mean_polar_phonon_meV": 24, "mean_phonon_meV": 22, "rms_displacement_along_one_axis_pm": {"Mg": {"0 K": 6.1, "300 K": 12.5}, "S": {"0 K": 5.4, "300 K": 12.6}, "Cd": {"0 K": 4.8, "300 K": 14.1}, "Hg": {"0 K": 4.8, "300 K": 17.7}}, "volume_change_in_a_learned_potential_percent": {"0 K": 0.52, "300 K": 0.62}, "axes_change_at_300_K_in_a_learned_potential_percent": {"a": 0.13, "c": 0.36}}, "ground_state": {"method": "r²SCAN+rVV10", "program": "our DFT code", "energy_above_hull_meV_per_atom": 42, "band_gap_eV": 1.12, "band_gap_with_spin_orbit_eV": 1.1, "magnetic_order": "none"}, "notes_on_the_results": {"notes": ["A second learned potential, PET-MAD, gives its own expansion, likewise of a structure that it relaxed, which moves the gap by −10 meV at 0 K and −6 meV at 300 K, with a slope of −0.007 meV/K.", "Halving that mesh moves the shifts at 0 and 300 K by 20 and 6 meV, and the slope by 0.06 meV/K, so they are rough.", "In VASP's runs for the vibrations, the gap between the wave vectors of the ground state's edges is 1.15 eV before any shift."]}, "run_times": {"this_property": ["Our DFT code, r²SCAN single point (8 atoms, 147 k-points): 9 s on 4 vCPUs (AMD EPYC).", "Our DFT code, r²SCAN DFPT permittivity and Born charges with their ground state (8 atoms, 147 k-points, further k-points of its own for the field's response): 43 s on 16 vCPUs (AMD EPYC).", "The learned potential PET-OMAD, relaxation, and quasi-harmonic phonons in supercells (8-atom unit cell): 95 s on 4 vCPUs (AMD EPYC).", "Our DFT code, r²SCAN+rVV10 single point, 7 runs (8 atoms, 200 k-points): 9 to 11 s each on 4 vCPUs (AMD EPYC), summing to 71 s.", "Our DFT code, r²SCAN+rVV10 single point with band energies, 7 runs (8 atoms, 75 k-points, bands at 37 k-points): 10 to 13 s each on 4 vCPUs (AMD EPYC), summing to 83 s.", "The learned potential PET-MAD, relaxation, and quasi-harmonic phonons in supercells (8-atom unit cell): 3.0 min on 4 vCPUs (AMD EPYC)."]}}